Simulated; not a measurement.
{"formula": "Sn2TaS2", "space_group": "P6_3/mmc", "property": "plasma frequency and Fermi velocity", "method": {"name": "r²SCAN+rVV10", "program": "The DFT code and BoltzTraP2 26.3.1", "known_error": "In our tests on 28 metals, its plasma frequencies missed the measured ones by 13% in the median and were mostly too high, most of all in the magnets Fe and FeSn, at 1.7 and 2.6 times the measured."}, "notes": ["BoltzTraP2 interpolated the bands from 1400 irreducible k-points. The sums over the Fermi surface are at 300 K, without spin–orbit coupling. The plasma frequency is Drude's, unscreened. All electrons are taken to have one mean free path λ, which isn't calculated. Correlations that make electrons heavier are left out."], "values": {"plasma_frequency_eV": 4.41, "rms_fermi_velocity_1e5_m_per_s": 7.07, "resistivity_times_mean_free_path_1e-16_ohm_m2": 22.0, "lowest_plasma_frequency_eV": 0.76, "highest_plasma_frequency_eV": 5.37, "resistivity_times_mean_free_path_along_best_axis_1e-16_ohm_m2": 15.1, "resistivity_times_mean_free_path_along_worst_axis_1e-16_ohm_m2": 259}, "structure": {"cell": {"a": 3.305, "c": 23.801}, "sites": [["Sn", "4f", "1/3", "2/3", 0.0565], ["Ta", "2c", "1/3", "2/3", 0.25], ["S", "4f", "1/3", "2/3", 0.6845]], "relaxed_in": "r²SCAN+rVV10", "starting_structure": "a calculated one from the Alexandria database"}, "ground_state": {"method": "r²SCAN+rVV10", "program": "dft", "energy_above_hull_meV_per_atom": 114, "magnetic_order": "none"}, "notes_on_the_results": {"notes": ["The plasma frequency is 5.37 eV in the ab plane and 0.76 along c, with a root mean square of 4.41. On their own k-mesh, these sums have 0.33 states per eV and atom at the Fermi level.", "The resistivity times λ is 15.1 × 10⁻¹⁶ Ω m² in the ab plane and 259 along c, with a harmonic mean of 22.0.", "The remaining notes are on the crystal's structure and ground state.", "Spin–orbit coupling takes the ground state's density of states at the Fermi level from 0.36 to 0.44 per eV per atom."]}, "run_times": {"this_property": ["r²SCAN+rVV10 single point with band energies, 9 runs (10 atoms, 288 k-points): from 6 s (bands at 48 k-points) to 30 s (bands at 1,400 k-points) on 16 vCPUs (AMD EPYC), summing to 2.6 min.", "BoltzTraP2, band interpolation and Boltzmann transport, 5 runs (10 atoms, 8 bands): from 15 s (48 irreducible k-points) to 39 s (1,400 irreducible k-points) on 4 vCPUs (AMD EPYC), summing to 2.0 min.", "Together these used 49 vCPU-minutes."]}}